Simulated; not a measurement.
{"formula": "ScInS2", "space_group": "R-3m", "property": "point defect", "of": {"defect": "interstitial Sc"}, "method": {"name": "r²SCAN supercell at one k-point, searched from several starting structures in PBEsol, corrected for its size, and set against HSE06's band edges", "program": "VASP 6.6.1, with our DFT code for the band edges and the permittivity, and pydefect 0.10.1 for the correction"}, "notes": ["Charges from +3 to +1 were calculated, in a supercell of 48 atoms whose images lie 10.8 Å apart. There, at one mean-value k-point, away from Γ, VASP relaxed ten defect structures with PBEsol, and then, with r²SCAN, the best at each charge that the defect held. A relaxation stops, often at its first step in the second functional, once it is predicted to gain under 4 meV more in the first or 8 meV in the second, and that gain is counted. One that runs out of steps may have up to 50 meV left. The size correction (after Kumagai and Oba) uses a static permittivity of 44 to 119 by axis.", "Each charge's spin was chosen at a k-point that splits degenerate levels, and in PBEsol unless another came close there, so a higher one may be the true one. Only its likeliest places were calculated, so a lower one may have been missed. Only the nearest neighbours are listed, so longer bonds may be left out."], "caution": "Some of these results are doubtful; see the notes after them.", "structure": {"cell": {"a": 3.753, "c": 22.289}, "sites": [["Sc", "3a", 0, 0, 0], ["In", "3b", 0, 0, 0.5], ["S", "6c", 0, 0, 0.2691]], "relaxed_in": "r²SCAN", "starting_structure": "a calculated one from the Alexandria database"}, "values": {"host_band_gap_eV": 0.83, "stable_charges": [3, 1], "further_charges_may_be_stable": true, "transition_levels": [{"charges": "+3/+1", "above_valence_band_eV": 0.29, "below_conduction_band_eV": 0.54}], "formation_energy_with_fermi_level_at_valence_band_top_eV": {"+3": 1.34, "+2": 1.64, "+1": 1.92}, "formation_energy_with_fermi_level_in_mid_gap_eV": 2.33, "growth_for_these_energies": {"favours_the_defect": "most", "chemical_potentials_from_elements_at_0_K_eV": {"Sc": -3.37}, "in_equilibrium_with": ["the phases into which the crystal would decompose, in its place", "elemental In", "solid Sc₂S₃ from the Materials Project", "solid InS (structure by analogy)"]}, "capture_of_a_carrier": {"charge_before": 3, "captures": "electron", "zero_phonon_line_eV": 0.53, "relaxation_energy_eV": 0.44, "mean_phonon_energy_meV": 14, "huang_rhys_factor": 32.6, "classical_barrier_to_nonradiative_capture_eV": 0.0, "emission_peak_if_radiative_eV": null, "emission_width_at_300_K_eV": null}}, "ground_state": {"method": "r²SCAN", "program": "our DFT code", "energy_above_hull_meV_per_atom": 49, "magnetic_order": "none"}, "notes_on_the_results": {"notes": ["Aligned by the mean electrostatic potential, HSE06's valence-band top lies 0.18 eV below r²SCAN's, and its conduction-band bottom 0.04 eV above r²SCAN's, whose gap is 0.62 eV with the supercell's settings. Unless it is said below, a deep level stays put while those edges move, so its depth changes by that edge's shift.", "The level (+3/+1) takes more than one electron at once, but there the charge +2 lies 0.01 eV higher, so near that a negative U isn't shown.", "At a charge of +3, it has 4 S at 2.55 to 2.84 Å and 3 In at 2.99 Å, and 3 In atoms have moved 0.7 to 0.8 Å away from it. At a charge of +1, it has 4 S at 2.61 to 2.80 Å and 3 In at 2.98 to 3.01 Å, and 2 In atoms have moved 0.9 Å away from it.", "These energies put the crystal 49 meV per atom above its competing phases of other formulas, so it is taken as level with them, which narrows the chemical potentials' range or fixes them. From its element at 0 K, whatever else that would form, it costs 3.37 eV less.", "At a charge of +3 the defect can capture an electron from the conduction-band bottom, which frees 0.53 eV. The atoms then move, by 9.0 amu^½ Å in mass-weighted distance, and give 0.44 eV to phonons, so the emission peaks at 0.09 eV. Of that relaxation, 0.19 eV is the correction for the cell's size, mostly for the ions' polarisation beyond it. The motion and its forces are only those within the cell. By the forces that set off that motion, the phonons' mean energy is 14 meV, and so the Huang–Rhys factor is 33. That makes the band 0.18 eV wide at half its height in the cold, and 0.36 eV at 300 K. The two states' parabolas cross 0.00 eV up, which is the classical barrier to capture without light. Any error in HSE06's gap passes into these energies. This capture is at the level (+3/+2), 0.30 eV above the valence-band top and 0.53 eV below the conduction-band bottom. That isn't among the levels above, since the state at a charge of +2 misses being stable by 0.01 eV where it comes nearest. In that state, with one unpaired electron and 64% of the atoms' spin on one Sc and three In, it has 4 S at 2.60 to 2.68 Å and 3 In at 2.96 to 3.03 Å, and 2 In atoms have moved 0.9 Å away from it. Stiff modes rule the phonons' mean energy, so the Huang–Rhys factor is a lower bound. By these energies so much of what the capture frees goes to phonons that it would hardly give light, so its peak and width are only for information. In our tests in GaN, this method's emission peaks were 0.15 to 0.9 eV too low.", "Where Sc has a partly filled d or f shell, its levels are less sure, since r²SCAN misplaces such a shell. No run was made at a negative charge, since the search stops where PBEsol shows no level of the defect's own for more electrons, so such a state isn't ruled out. That near the valence-band top, and at so high a charge, (+3/+1) may not lie in the gap at all, given the error of the correction for the cell's size.", "No charge more negative than +1 was calculated. The defect may rearrange again to take more carriers, so which of those are stable isn't known.", "These numbers aren't settled, and are only for information. With the Fermi level at the valence-band top, the formation energy came out at 2.75 eV at a charge of 0. Counted from the valence-band top, the runs put the level (+1/0) at 0.83 eV.", "The remaining notes are on the crystal's structure and ground state.", "Another structure of this formula, one built by analogy with a form of TlScS₂, in space group P6_3/mmc, lies 7 meV per atom below the crystal.", "At its size, the gap in r²SCAN is typically 20 to 40% too narrow, by our tests, and can be under half the real one."], "on_the_method": {"known_error": "This sort of defect wasn't checked systematically, but donors' levels deeper than 0.1 eV were 0.4 eV from measured ones on average, and anion vacancies' 0.6 eV; formation energies were 0.5 eV off for Schottky and Frenkel pairs, nearly all in halides, and a like calculation of neutral oxygen vacancies was 0.8 eV off."}}, "run_times": {"this_property": ["Our DFT code, r²SCAN single point, 2 runs (4 atoms): 4 s (100 k-points) and 4 s (400 k-points) on 4 vCPUs (Intel Xeon).", "Our DFT code, HSE06 single point with band energies (4 atoms, 196 k-points, bands at 2 k-points): 23 s on 16 vCPUs (Intel Xeon).", "Our DFT code, r²SCAN single point with band energies (4 atoms, 256 k-points, bands at 4 k-points): 4 s on 4 vCPUs (Intel Xeon).", "Our DFT code, r²SCAN DFPT Γ-point phonons, permittivity and Born charges with their ground state (4 atoms, 196 k-points, further k-points of its own for the field's response): 45 s on 4 vCPUs (Intel Xeon).", "Our DFT code, r²SCAN DFPT Γ-point phonons with their ground state (4 atoms, 722 k-points): 26 s on 16 vCPUs (Intel Xeon).", "pydefect, finite-size charge corrections, 16 runs: 2 to 3 s each on 4 vCPUs, summing to 36 s.", "Its runs, timed or not, include those on the perfect crystal, and any on an element, but not those behind its hull of competing phases."]}}